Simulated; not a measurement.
{"formula": "Th5Pb4", "space_group": "P6_3/mcm", "property": "Bader charges", "method": {"name": "r²SCAN, with Bader's analysis of the density", "program": "our DFT code", "known_error": "In our tests on over 100 crystals, our DFT code's and VASP's mean charges of an element differed by 0.01 e in the median, and by about 0.3 e at most, in perchlorates, where our DFT code's match a calculation with all the electrons."}, "notes": ["Sites are numbered by element in the order of the structure's list, and are given only where an element's atoms differ by 0.05 e or more.", "A Bader charge is not an oxidation state: in a salt it's usually smaller, and in an alloy it also counts how the atoms share the space.", "Our own script averages the atoms' charges, and gives any maximum of the density on a bond between two like atoms of a non-metal or metalloid to those atoms.", "Electrons between the atoms, as in an electride, count as an atom's unless the density has a maximum there.", "The values leave out spin–orbit coupling."], "caution": "The crystal's structure or ground state is in some doubt; see the notes after the results.", "values": {"mean_charges_e": {"Th": 1.14, "Pb": -1.42}, "charges_of_unlike_sites_e": {"Th1": 0.76, "Th2": 1.39, "Pb1": -1.18, "Pb2": -1.5}, "mean_basin_volumes_Å3": {"Th": 28.1, "Pb": 34.3}}, "structure": {"cell": {"a": 9.833, "c": 6.643}, "sites": [["Th", "4d", "1/3", "2/3", 0], ["Th", "6g", 0.2796, 0, 0.25], ["Pb", "2b", 0, 0, 0], ["Pb", "6g", 0.6192, 0, 0.25]], "relaxed_in": "r²SCAN", "starting_structure": "a calculated one from the Materials Project"}, "ground_state": {"method": "r²SCAN", "program": "our DFT code", "energy_above_hull_meV_per_atom": 0, "magnetic_order": "none"}, "notes_on_the_results": {"notes": ["The remaining notes are on the crystal's structure and ground state.", "Learned potentials relaxed some other structures of this formula and put them higher, and DFT didn't calculate them, so one may still be lower."]}, "run_times": {"this_property": ["Our DFT code, r²SCAN single point with Bader charges (18 atoms, 200 k-points): 25 s on 16 vCPUs (AMD EPYC)."]}}